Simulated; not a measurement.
{"material": "I4₁md NbP(103) on P4/mmm FePt(100)", "family": "joints between two conductors", "design": {"substrate": "FePt", "film": "NbP", "fit": 1}, "method": "One abrupt interface between two stoichiometric slabs in vacuum, at 0 K, with the film strained to the substrate. Indices are on the axes of each space group's standard setting. Each crystal was relaxed beforehand in r²SCAN+rVV10 in VASP. The learned potential PET-MAD ranked its faces and endings, and with D3 chose the arrangement, and but for magnetic metals and some other magnets set the film's thinning and inner displacements and each slab's far face, which DFT holds as they are. r²SCAN+rVV10 in our DFT code (PAW, 480 eV, dipole correction) relaxed up to 6 Å on each side of the interface, and the same atoms of each slab alone, for up to three pairs of endings. The values are those of the pair with the highest work of separation less the cost of its two cuts, which is the potential's less what the bare slabs gain in DFT.", "check_against_measurements": {"summary": "The works were compared with published values for 30 pairs. The 6 pairs of solid elements, whose values rest on estimated surface energies, were 0.27 J/m² off (root mean square), but the 24 of a metal on a carbide, nitride or boride, mostly measured as liquid drops and then raised by 28% (the median by which the solid metals' calculated surface energies exceed their liquids' measured surface tensions), were 1.3 J/m² too high on average, and their differences hardly beat predicting none (1.15 against 1.26 J/m²). The work functions of 41 faces, nearly all of elements, were 0.31 eV off, and 0.11 eV too low on average. Works between other compounds, and the distance, are unchecked. About a fifth of the library was added after this comparison: most of its magnets, ordered alloys and semimetals, every crystal of over 24 atoms, and those with Pr, Nd or a noble gas.", "properties": {"work of separation": {"bar": "missed, with an error in a change of 1.18 J/m², against a bar of 0.45 and 1.44 for predicting no change", "least_change_taken_as_resolved": "1.45 J/m²"}, "contact potential": {"bar": "missed, with an error in a change of 0.41 eV, against a bar of 0.30 and 0.82 for predicting no change", "least_change_taken_as_resolved": "0.45 eV"}}}, "warnings": ["Nothing tests how far the two crystals would react in time, or whether this interface could be grown. Other faces, endings or oxygen contents can give very different values."], "substrate": {"formula": "FePt", "space_group": "P4/mmm", "lattice_lengths_A": [2.727, 2.727, 3.709], "face": "(100)", "cells_in_the_ending": 1, "outer_planes_before_relaxing": "Pt, Fe at 1.4 Å, Pt at 2.7 Å", "on_the_relaxed_bare_face": "each element's outermost atom lies at a depth of 0.0 Å for Pt and 1.2 Å for Fe", "bare_work_function_eV": 4.73}, "film": {"formula": "NbP", "space_group": "I4_1md", "lattice_lengths_A": [3.334, 3.334, 11.399], "face": "(103)", "cells_in_the_ending": 1, "outer_planes_before_relaxing": "P, NbP at 0.6 Å, Nb at 1.3 Å, P at 2.5 Å", "on_the_relaxed_bare_face": "each element's outermost atom lies at a depth of 0.0 Å for P and 0.7 Å for Nb", "note": "The lattice lengths are the unstrained crystal's, and the bare levels the strained film's.", "bare_work_function_eV": 4.97}, "fit": "2 cells of NbP(103) on 5 of FePt(100), with [010] along [02-1], in 50.6 Å² and 90 atoms; the film is strained by +2.1% and −2.1% in the plane and +0.2% along its normal", "values": {"work_of_separation_J_per_m2": 3.58, "shortest_distance_across_A": 2.28, "contact_potential_eV": 0.24}, "standard_errors": {}, "definitions": {"work_of_separation_J_per_m2": "The energy to part the interface into two relaxed slabs, with the film still strained.", "shortest_distance_across_A": "The shortest distance between an atom of the substrate and one of the film.", "contact_potential_eV": "The film's work function less the substrate's, on the bare faces that join."}, "search": ["the learned potential PET-MAD, with D3's dispersion, relaxed 32 placings of 2 pairs of endings, and has a work of separation of 3.66 J/m² for this one", "FePt ends, before relaxing and in one cell of its face, in Pt, Fe at 1.4 Å, Pt at 2.7 Å", "NbP ends, before relaxing and in one cell of its face, in P, NbP at 0.6 Å, Nb at 1.3 Å, P at 2.5 Å", "FePt's (100) is (110) on the fcc-like axes that are often used for it", "the potential has no spin, and was given Cr in place of Fe", "in the search, ferromagnetic FePt kept its bulk's structure throughout"], "other_endings": ["in the same DFT with FePt ending in Fe, Pt at 1.4 Å, Fe at 2.7 Å, which ranks 0.37 J/m² behind: contact potential +1.00 eV and work of separation 2.91 J/m², with a bare work function of 3.97 eV for FePt and P–Fe nearest across (its joined cell's furthest atom, of Fe, moved 0.52 Å)"], "bonding": "shortest distance across 2.28 Å (P–Pt, the film's atom first); contacts within 1.17 times their covalent radii and 0.7 Å of both atoms' shortest: P–Pt 11.9 per nm² at 2.28–2.54 Å, Nb–Pt 11.9 per nm² at 2.70–3.04 Å", "structure": {"cell_A": [[-5.454, 3.709, 0.0], [-2.727, -7.418, 0.0], [0.0, 0.0, 38.4]], "symbols": "Fe Pt Fe Pt Fe Pt Fe Pt Fe Pt Fe Pt Fe Pt Fe Pt Fe Pt Fe Pt Fe Pt Fe Pt Fe Pt Fe Pt Fe Pt Fe Pt Fe Pt Fe Pt Fe Pt Fe Pt Fe Pt Fe Pt Fe Pt Fe Pt Fe Pt Nb Nb P P Nb Nb P P Nb Nb P P Nb Nb P P Nb Nb P P Nb Nb P P Nb Nb P P Nb Nb P P Nb Nb P P Nb Nb P P", "substrate_atoms": 50, "positions_from_the_learned_potential_A": [[-5.45, -3.71, 6.81], [-4.09, -1.85, 8.17], [-5.45, -3.71, 9.54], [-4.09, -1.85, 10.9], [-5.45, -3.71, 12.26], [-4.09, -1.85, 13.63], [-5.45, -3.71, 14.99], [-4.09, -1.85, 16.36], [-5.45, -3.71, 17.72], [-4.09, -1.85, 19.08], [-5.45, 0.0, 6.81], [-4.09, 1.85, 8.17], [-5.45, 0.0, 9.54], [-4.09, 1.85, 10.9], [-5.45, 0.0, 12.26], [-4.09, 1.85, 13.63], [-5.45, 0.0, 14.99], [-4.09, 1.85, 16.36], [-5.45, 0.0, 17.72], [-4.09, 1.85, 19.08], [-2.73, -3.71, 6.81], [-1.36, -1.85, 8.17], [-2.73, -3.71, 9.54], [-1.36, -1.85, 10.9], [-2.73, -3.71, 12.26], [-1.36, -1.85, 13.63], [-2.73, -3.71, 14.99], [-1.36, -1.85, 16.36], [-2.73, -3.71, 17.72], [-1.36, -1.85, 19.08], [-2.73, 0.0, 6.81], [-4.09, -5.56, 8.17], [-2.73, 0.0, 9.54], [-4.09, -5.56, 10.9], [-2.73, 0.0, 12.26], [-4.09, -5.56, 13.63], [-2.73, 0.0, 14.99], [-4.09, -5.56, 16.36], [-2.73, 0.0, 17.72], [-4.09, -5.56, 19.08], [0.0, 0.0, 6.81], [-6.82, -1.85, 8.17], [0.0, 0.0, 9.54], [-6.82, -1.85, 10.9], [0.0, 0.0, 12.26], [-6.82, -1.85, 13.63], [0.0, 0.0, 14.99], [-6.82, -1.85, 16.36], [0.0, 0.0, 17.72], [-6.82, -1.85, 19.08], [-5.53, -2.8, 31.5], [-4.67, 1.78, 31.1], [-5.84, -0.3, 31.59], [-7.8, -3.24, 30.75], [-4.41, -1.05, 29.49], [-6.18, -3.79, 28.79], [-4.79, 1.42, 28.73], [-6.55, -1.31, 28.15], [-0.48, -1.01, 26.89], [-4.98, -1.92, 26.26], [-6.31, -4.1, 26.26], [-5.35, 0.55, 25.63], [-7.46, -2.84, 24.39], [-1.07, -1.91, 23.75], [-5.09, -2.23, 23.77], [-4.21, 2.44, 23.17], [-6.22, -0.98, 21.9], [-8.02, -3.77, 21.2], [-1.16, -2.29, 21.28], [-5.64, -3.19, 20.63], [-2.8, -4.65, 31.5], [-1.94, -0.08, 31.1], [-3.11, -2.15, 31.59], [-5.07, -5.1, 30.75], [-1.68, -2.9, 29.49], [-3.46, -5.64, 28.79], [-2.06, -0.44, 28.73], [-3.82, -3.16, 28.15], [-3.21, 0.84, 26.89], [-2.26, -3.78, 26.26], [-3.58, -5.96, 26.26], [-2.64, -1.3, 25.63], [-4.74, -4.7, 24.38], [-3.79, -0.06, 23.71], [-2.37, -4.09, 23.78], [-1.42, 0.53, 23.15], [-3.54, -2.78, 21.91], [-5.36, -5.59, 21.41], [-3.93, -0.33, 21.09], [-2.97, -5.02, 20.95]], "relaxed_positions_A": [[-5.45, -3.71, 6.81], [-4.09, -1.85, 8.17], [-5.45, -3.71, 9.54], [-4.09, -1.85, 10.9], [-5.45, -3.71, 12.26], [-4.09, -1.85, 13.63], [-5.47, -3.71, 14.99], [-4.1, -1.89, 16.39], [-5.38, -3.74, 17.77], [-4.02, -1.73, 19.18], [-5.45, 0.0, 6.81], [-4.09, 1.85, 8.17], [-5.45, 0.0, 9.54], [-4.09, 1.85, 10.9], [-5.45, 0.0, 12.26], [-4.09, 1.85, 13.63], [-5.45, -0.0, 14.97], [-4.08, 1.8, 16.34], [-5.51, 0.06, 17.79], [-4.03, 1.85, 19.11], [-2.73, -3.71, 6.81], [-1.36, -1.85, 8.17], [-2.73, -3.71, 9.54], [-1.36, -1.85, 10.9], [-2.73, -3.71, 12.26], [-1.36, -1.85, 13.63], [-2.73, -3.7, 14.99], [-1.36, -1.85, 16.36], [-2.7, -3.66, 17.85], [-1.28, -1.66, 19.09], [-2.73, 0.0, 6.81], [-4.09, -5.56, 8.17], [-2.73, 0.0, 9.54], [-4.09, -5.56, 10.9], [-2.73, 0.0, 12.26], [-4.09, -5.56, 13.63], [-2.72, -0.01, 14.95], [-4.08, -5.55, 16.3], [-2.77, -0.02, 17.63], [-4.03, -5.78, 18.94], [0.0, 0.0, 6.81], [-6.82, -1.85, 8.17], [0.0, 0.0, 9.54], [-6.82, -1.85, 10.9], [0.0, 0.0, 12.26], [-6.82, -1.85, 13.63], [0.02, 0.0, 14.97], [-6.81, -1.79, 16.37], [0.15, -0.04, 17.61], [-6.78, -1.88, 19.08], [-5.38, -2.74, 31.51], [-4.52, 1.83, 31.11], [-5.7, -0.24, 31.6], [-7.65, -3.18, 30.76], [-4.26, -0.99, 29.5], [-6.04, -3.73, 28.81], [-4.64, 1.48, 28.75], [-6.4, -1.25, 28.17], [-0.33, -0.95, 26.9], [-4.84, -1.87, 26.27], [-6.16, -4.05, 26.27], [-5.21, 0.59, 25.64], [-7.31, -2.79, 24.38], [-0.92, -1.85, 23.76], [-4.94, -2.17, 23.77], [-4.03, 2.49, 23.17], [-6.09, -0.92, 21.89], [-7.87, -3.7, 21.21], [-1.0, -2.23, 21.28], [-5.53, -3.11, 20.69], [-2.66, -4.6, 31.51], [-1.79, -0.02, 31.11], [-2.97, -2.09, 31.6], [-4.92, -5.04, 30.76], [-1.53, -2.84, 29.5], [-3.31, -5.59, 28.81], [-1.92, -0.38, 28.75], [-3.68, -3.11, 28.17], [-3.06, 0.9, 26.9], [-2.11, -3.72, 26.27], [-3.43, -5.9, 26.27], [-2.49, -1.25, 25.64], [-4.58, -4.64, 24.39], [-3.64, 0.0, 23.71], [-2.22, -4.03, 23.77], [-1.27, 0.59, 23.15], [-3.38, -2.74, 21.9], [-5.19, -5.52, 21.36], [-3.79, -0.27, 21.11], [-2.86, -4.99, 20.83]], "largest_force_eV_per_A": 0.066}, "run_times": ["structure search with the learned potential PET-MAD and D3 (90 atoms): 123 s on 16 vCPUs (Intel Xeon).", "r²SCAN+rVV10 relaxation of a slab in our DFT code, 6 runs (40 to 90 atoms): 38 to 3,216 s each on 16 vCPUs (AMD EPYC, Intel Xeon).", "r²SCAN+rVV10 single point of a slab in our DFT code, 5 runs (40 to 90 atoms): 16 to 751 s each on 16 vCPUs (AMD EPYC)."]}